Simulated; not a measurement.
{"formula": "MgAgZn", "space_group": "Imma", "property": "Bader charges", "method": {"name": "r²SCAN, with Bader's analysis of the density", "program": "our DFT code", "known_error": "In our tests on over 100 crystals, our DFT code's and VASP's mean charges of an element differed by 0.01 e in the median, and by about 0.3 e at most, in perchlorates, where our DFT code's match a calculation with all the electrons."}, "notes": ["A Bader charge is not an oxidation state: in a salt it's usually smaller, and in an alloy it also counts how the atoms share the space.", "Our own script averages the atoms' charges, and gives any maximum of the density on a bond between two like atoms of a non-metal or metalloid to those atoms.", "Electrons between the atoms, as in an electride, count as an atom's unless the density has a maximum there."], "caution": "The crystal's structure or ground state is in some doubt; see the notes after the results.", "structure": {"cell": {"a": 5.142, "b": 5.462, "c": 7.43}, "sites": [["Mg", "4e", 0, 0.25, 0.6227], ["Ag", "4a", 0, 0, 0], ["Zn", "4c", 0.25, 0.25, 0.25]], "relaxed_in": "r²SCAN", "starting_structure": "a calculated one from the Alexandria database"}, "values": {"mean_charges_e": {"Mg": 1.52, "Ag": -1.12, "Zn": -0.41}, "mean_basin_volumes_Å3": {"Mg": 7.2, "Ag": 25.7, "Zn": 19.2}}, "ground_state": {"method": "r²SCAN", "program": "our DFT code", "energy_above_hull_meV_per_atom": 0, "magnetic_order": "none"}, "notes_on_the_results": {"notes": ["The remaining notes are on the crystal's structure and ground state.", "Learned potentials relaxed some other structures of this formula and put them higher, and DFT didn't calculate them, so one may still be lower."]}, "run_times": {"this_property": ["Our DFT code, r²SCAN single point with Bader charges (6 atoms, 10×10×10 k-mesh): 23 s on 4 vCPUs (AMD EPYC)."]}}